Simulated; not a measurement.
{"formula": "Ba2SrOsO6", "space_group": "I4/m", "property": "plasma frequency and Fermi velocity", "method": {"name": "r²SCAN", "program": "The DFT code and BoltzTraP2 26.3.1", "known_error": "In our tests on 28 metals, its plasma frequencies missed the measured ones by 13% in the median and were mostly too high, most of all in the magnets Fe and FeSn, at 1.7 and 2.6 times the measured."}, "notes": ["BoltzTraP2 interpolated the bands from 1936 irreducible k-points. The sums over the Fermi surface are at 300 K, without spin–orbit coupling. The plasma frequency is Drude's, unscreened. All electrons are taken to have one mean free path λ, which isn't calculated. Correlations that make electrons heavier are left out.", "These are the figures of the magnetic order that is given, and can change much with that order.", "The remaining notes are on the crystal's structure and ground state.", "Without a U, r²SCAN can turn an insulating oxide or halide with moments into a metal.", "The magnetic orders were compared without spin–orbit coupling, which is strong on Os, and can change which is lowest.", "r²SCAN can give a metal moments that are too large, or that the real one lacks, and can choose the wrong order."], "caution": "The crystal's structure or ground state is in some doubt; see the notes after the results.", "values": {"plasma_frequency_eV": 0.96, "rms_fermi_velocity_1e5_m_per_s": 1.09, "resistivity_times_mean_free_path_1e-16_ohm_m2": 78.5, "lowest_plasma_frequency_eV": 0.29, "highest_plasma_frequency_eV": 1.15, "resistivity_times_mean_free_path_along_best_axis_1e-16_ohm_m2": 56.8, "resistivity_times_mean_free_path_along_worst_axis_1e-16_ohm_m2": 331}, "structure": {"cell": {"a": 5.983, "c": 8.736}, "sites": [["Ba", "4d", 0, 0.5, 0.25], ["Sr", "2a", 0, 0, 0], ["Os", "2b", 0, 0, 0.5], ["O", "4e", 0, 0, 0.2752], ["O", "8h", 0.231, 0.3297, 0]], "relaxed_in": "r²SCAN", "starting_structure": "a calculated one from the Open Quantum Materials Database"}, "ground_state": {"method": "r²SCAN", "program": "dft", "energy_above_hull_meV_per_atom": 0, "magnetic_order": "antiferromagnetic"}, "notes_on_the_results": {"notes": ["The plasma frequency is 1.15 eV in the ab plane and 0.29 along c, with a root mean square of 0.96. On their own k-mesh, these sums have 0.46 states per eV and atom at the Fermi level.", "The resistivity times λ is 56.8 × 10⁻¹⁶ Ω m² in the ab plane and 331 along c, with a harmonic mean of 78.5.", "The remaining notes are on the crystal's structure and ground state.", "The Os ions lie on a symmetry axis and, by a rough count from the net moment, may have their d level partly filled. Uniform strains that split it led to no clearly lower state, but no run started from a Jahn–Teller distortion that alternates from ion to ion. So r²SCAN could have missed a gap that needs such a distortion, or an order of the orbitals or charges.", "Spin–orbit coupling takes the ground state's density of states at the Fermi level from 0.38 to 0.30 per eV per atom."]}, "run_times": {"this_property": ["r²SCAN single point with band energies, 12 runs (20 atoms, 288 k-points, spin-polarised): from 19 s (bands at 46 k-points) to 83 s (bands at 645 k-points) on 16 vCPUs, summing to 10 min.", "BoltzTraP2, band interpolation and Boltzmann transport, 5 runs (20 atoms, 8 bands): from 2 s (46 irreducible k-points) to 18 s (1,936 irreducible k-points) on 4 vCPUs (Intel Xeon), summing to 29 s.", "Together these used 2.8 vCPU-hours."]}}